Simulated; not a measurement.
{"formula": "HfNiSn", "space_group": "F-43m", "property": "the elastic constants, and the bulk, shear and Young's moduli, in a hybrid", "method": {"name": "small strains in a hybrid, starting from the crystal as relaxed in HSEsol", "program": "dft", "run_in": "HSEsol", "as_run": ["The DFT code strained the relaxed crystal in HSEsol. Its stresses are corrected for a coarse k-mesh by runs of r²SCAN."], "in_general": "The crystal is strained slightly along each independent direction, in the hybrid that relaxed it and its own magnetic order. Each cell's atoms are relaxed on a coarse k-mesh, and r²SCAN's change of stress on a fine one corrects for that, except in a magnetic or correlated insulator, or where a strain nearly closes r²SCAN's gap. The moduli are Hill's means at 0 K. The DFT code relaxes the crystal and each strained cell's atoms, and gives the stresses. Our own scripts combine them and fit the constants."}, "notes": ["The DFT code strained the relaxed crystal in HSEsol. Its stresses are corrected for a coarse k-mesh by runs of r²SCAN."], "values": {"bulk_modulus_in_GPa": 148, "shear_modulus_in_GPa": 93, "Young's_modulus_in_GPa": 230}, "structure": {"cell": {"a": 6.02}, "sites": [["Hf", "4a", 0, 0, 0], ["Ni", "4c", 0.25, 0.25, 0.25], ["Sn", "4b", 0.5, 0.5, 0.5]], "relaxed_in": "HSEsol", "starting_structure": "a calculated one from the Materials Project"}, "notes_on_the_results": {"notes": ["Elastic constants in GPa (atoms relaxed under strains of about 1%): C₁₁ = 283, C₁₂ = 80.8, C₄₄ = 87.3.", "A polycrystal, by Hill's mean: bulk modulus 148 GPa, shear modulus 92.5 GPa, Young's modulus 230 GPa, Poisson's ratio 0.24.", "Held at the hybrid's lattice and not its own, and with its atoms relaxed, r²SCAN gives a bulk modulus of 156 GPa and a shear modulus of 92.7 GPa."]}, "run_times": {"this_calculation": ["r²SCAN relaxation in a fixed cell for the elastic constants, 3 runs (3 atoms, 1,024 k-points): from 6 s (1 step) to 20 s (4 steps) on 4 vCPUs (AMD EPYC), summing to 45 s.", "HSEsol relaxation in a fixed cell for the elastic constants, 2 runs (3 atoms, 5×5×5 k-mesh, 3 steps): 61 to 65 s each on 16 vCPUs.", "r²SCAN single point for the elastic constants, 4 runs (3 atoms): from 4 s (5×5×5 k-mesh) to 9 s (1,024 k-points) on 4 vCPUs (AMD EPYC), summing to 25 s.", "Together these used 38 vCPU-minutes."]}}